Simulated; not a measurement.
{"formula": "CaY2SnO6", "space_group": "R3", "property": "infrared spectrum", "method": {"name": "r²SCAN, from the harmonic vibrations at Γ and the Born charges", "program": "dft", "known_error": "In our tests of r²SCAN on 200 measured infrared and Raman lines of 41 crystals, half of the frequencies were within 1.6% and nine in ten within 7%, soft ones worst, but no intensity was compared with a measurement."}, "notes": ["By symmetry, the optical modes are 9A + 9E, seen in both Raman and infrared spectra.", "Only a few kinds of bond are examined in naming a mode's motion, so it may also stretch others.", "The lines are at their harmonic, transverse frequencies. Stability away from Γ wasn't calculated. Intensities are areas, averaged over directions and for a mole of the formula as it's written. A relative one has the largest as 100. Brackets give the direction of the field that is absorbed. Only the main shares of the kinetic energy are given.", "The values leave out spin–orbit coupling.", "The remaining notes are on the crystal's structure and ground state.", "The gap in r²SCAN is typically 20 to 30% too narrow, by our tests."], "caution": "Some of these results are doubtful; see the notes after them.", "structure": {"cell": {"a": 5.678, "c": 14.918}, "sites": [["Ca", "3a", 0, 0, 0], ["Y", "3a", 0, 0, 0.2184], ["Y", "3a", 0, 0, 0.7219], ["Sn", "3a", 0, 0, 0.5111], ["O", "9b", 0.0051, 0.3704, 0.7792], ["O", "9b", 0.0553, 0.6689, 0.2723]], "relaxed_in": "r²SCAN", "starting_structure": "a calculated one from the Alexandria database"}, "values": {"infrared_active_lines": 18, "strongest_line_cm-1": 424, "its_intensity_km_per_mol": 1642, "total_intensity_km_per_mol": 7900, "highest_polar_longitudinal_frequency_cm-1": 642, "lines": [{"frequency_cm-1": 151, "symmetry": "A (∥ c)", "relative_intensity": 2, "raman_active": true, "kinetic_energy": "Y 64%, Sn 23%"}, {"frequency_cm-1": 186, "symmetry": "E (⊥ c)", "relative_intensity": 4, "raman_active": true, "kinetic_energy": "Y 75%, Sn 18%"}, {"frequency_cm-1": 209, "symmetry": "A (∥ c)", "relative_intensity": 9, "raman_active": true, "kinetic_energy": "Y 60%, Ca 20%"}, {"frequency_cm-1": 217, "symmetry": "E (⊥ c)", "relative_intensity": 12, "raman_active": true, "kinetic_energy": "Y 56%, Sn 24%"}, {"frequency_cm-1": 247, "symmetry": "A (∥ c)", "relative_intensity": 42, "raman_active": true, "kinetic_energy": "Ca 46%, O 36%, Y 18%"}, {"frequency_cm-1": 252, "symmetry": "E (⊥ c)", "relative_intensity": 1, "raman_active": true, "kinetic_energy": "O 69%, Ca 23%"}, {"frequency_cm-1": 273, "symmetry": "E (⊥ c)", "relative_intensity": 26, "raman_active": true, "kinetic_energy": "Ca 48%, O 42%"}, {"frequency_cm-1": 307, "symmetry": "A (∥ c)", "relative_intensity": 23, "raman_active": true, "kinetic_energy": "O 45%, Sn 31%"}, {"frequency_cm-1": 311, "symmetry": "E (⊥ c)", "relative_intensity": 87, "raman_active": true, "kinetic_energy": "O 77%, Sn 15%"}, {"frequency_cm-1": 340, "symmetry": "A (∥ c)", "relative_intensity": 0, "raman_active": true, "kinetic_energy": "O 96%"}, {"frequency_cm-1": 377, "symmetry": "E (⊥ c)", "relative_intensity": 75, "raman_active": true, "kinetic_energy": "O 91%", "motion": "stretches Y–O"}, {"frequency_cm-1": 386, "symmetry": "A (∥ c)", "relative_intensity": 43, "raman_active": true, "kinetic_energy": "O 96%", "motion": "stretches Y–O"}, {"frequency_cm-1": 424, "symmetry": "E (⊥ c)", "relative_intensity": 100, "raman_active": true, "kinetic_energy": "O 91%", "motion": "stretches Sn–O"}, {"frequency_cm-1": 466, "symmetry": "E (⊥ c)", "relative_intensity": 18, "raman_active": true, "kinetic_energy": "O 97%", "motion": "stretches Y–O"}, {"frequency_cm-1": 480, "symmetry": "A (∥ c)", "relative_intensity": 27, "raman_active": true, "kinetic_energy": "O 95%", "motion": "stretches Sn–O"}, {"frequency_cm-1": 532, "symmetry": "E (⊥ c)", "relative_intensity": 11, "raman_active": true, "kinetic_energy": "O 97%", "motion": "stretches Sn–O and Y–O"}, {"frequency_cm-1": 584, "symmetry": "A (∥ c)", "relative_intensity": 0, "raman_active": true, "kinetic_energy": "O 100%", "motion": "stretches Y–O"}, {"frequency_cm-1": 602, "symmetry": "A (∥ c)", "relative_intensity": 0, "raman_active": true, "kinetic_energy": "O 100%", "motion": "stretches Sn–O"}]}, "ground_state": {"method": "r²SCAN", "program": "dft", "energy_above_hull_meV_per_atom": 58, "magnetic_order": "none"}, "notes_on_the_results": {"notes": ["The second strongest line, at 311 cm⁻¹, is 87% as strong as the strongest, so a small error could make them change places.", "The Born charges, as means over directions and each element's atoms, are 2.45 for Ca, 3.76 for Y, 3.92 for Sn and −2.32 for O. A line's dipole needn't follow from the mean Born charges, since their principal values run from −2.90 to −1.63 for O."]}, "run_times": {"this_property": ["r²SCAN DFPT Γ-point phonons, permittivity and Born charges with their ground state (10 atoms, 4×4×4 k-mesh, further k-points of its own for the field's response): 22 s on 16 vCPUs (Intel Xeon)."]}}